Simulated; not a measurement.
{"formula": "MgZn2", "space_group": "P6_3/mmc", "property": "surface energy and work function", "of": {"face": "(0 0 0 1)", "termination": "half a plane of Zn, with Mg at 1.58 Å beneath it as cut"}, "method": {"name": "r²SCAN on a slab", "program": "dft", "known_error": "In our r²SCAN tests, work functions were 0.2 eV too low on average and up to 0.7 (37 faces of 16 crystals), and five elements' mean surface energies within 21% of measurement; compounds' are untested."}, "notes": ["The surface stress is rough: in our test on one face of a metal, it went from 0.8 to 1.9 N/m with the mesh and the thickness.", "The cut leaves half of one plane on each side, and a face that ends in a whole plane can have very different values.", "The slab is bare and stoichiometric. A learned potential (PET-OMat) chose its cut and starting positions, from which r²SCAN relaxed it. A reconstruction may have been missed, and no other thickness was tried."], "structure": {"cell": {"a": 5.131, "c": 8.426}, "sites": [["Mg", "4f", "1/3", "2/3", 0.0625], ["Zn", "2a", 0, 0, 0], ["Zn", "6h", 0.8307, 0.6614, 0.25]], "relaxed_in": "r²SCAN", "starting_structure": "a calculated one from the Materials Project", "slab": {"atoms": 48, "thickness_A": 16.9, "surface_cell": {"a": 5.13, "b": 8.89, "gamma": 90.0}}}, "values": {"surface_energy_J_per_m2": 1.16, "work_function_eV": 4.27, "tensile_surface_stress_averaged_over_directions_N_per_m": 1.4, "outer_atoms_move_out_from_slab_middle_A": {"Zn": {"least": -0.19, "greatest": -0.08}}}, "ground_state": {"method": "r²SCAN", "program": "dft", "energy_above_hull_meV_per_atom": 0, "magnetic_order": "none"}, "notes_on_the_results": {"notes": ["The cut breaks 39.5 Mg–Zn (3.01 Å), 21.9 Zn–Zn (2.59 to 2.61 Å) and 4.4 Mg–Mg (3.16 Å) bonds per nm², for the two new faces together.", "Another cut of this face gives 1.01 J/m², as the mean of its two sides.", "Another cut of this face gives 1.06 J/m², as the mean of its two sides."]}, "run_times": {"this_property": ["The learned potential PET-OMat, first guess at the structure, which DFT may not use (12 atoms): 9 s on 4 vCPUs (AMD EPYC).", "The learned potential PET-OMat, screening and relaxations of candidate slabs, 3 runs (at most 112 atoms): from 36 s (1 face) to 4.2 min (12 faces) on 16 vCPUs, summing to 5.8 min.", "r²SCAN relaxation in a fixed cell, 8 runs (cell with vacuum, 4 steps): from 19 s (24 atoms, 64 k-points) to 2.4 min (72 atoms, 16 k-points) on 16 vCPUs (AMD EPYC), summing to 10 min.", "r²SCAN single point, 12 runs: from 21 s (24 atoms, 121 k-points, cell with vacuum) to 3.8 min (72 atoms, 36 k-points, cell with vacuum) on 16 vCPUs (AMD EPYC), summing to 16 min.", "r²SCAN single point (12 atoms, 968 k-points): 24 s on 4 vCPUs (AMD EPYC).", "Together these used 8.6 vCPU-hours.", "These runs were for 8 cuts of its faces together."]}}